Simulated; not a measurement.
{"series": "Wet etching of Si(GeH₃)₂F–H, with 3 further water molecules", "what_changes": "the etchant", "about": "These values are gathered from the members' own records, and the series may have further members that aren't given here. A pair of members is compared in the methods that have both. The methods disagree on it if two put it in opposite orders, each by more than any stated margin, and it's otherwise too close to tell if one is within that margin. Signs are counted likewise. A percentage is null where the mean size is within the margin. Agreement between methods doesn't show that they're right.", "quantities": [{"quantity": "the free-energy barrier at 25 °C, in kJ/mol, as the largest rise from the separate reactants, their complex or an intermediate", "methods_and_checks": ["Each cluster is a free molecule, whose name gives the bond that breaks after a dash, or as atoms 1 and 2 of its SMILES, and one step's rate isn't a film's etch rate. The functionals' values are def2-TZVPD single points by PySCF 2.15.1, in SMD water unless another continuum is named, on B3LYP-D4's structures, which a learned potential proposed, and with B3LYP-D4's vibrations. Any CCSD(T) is Psi4 1.11's DLPNO, with MP2's correction to the basis limit and ωB97M-V's solvation. The separate reactants are the cluster alone, and the etchant with its waters, each at 1 mol/L but for water, which is pure. Every method's barrier is along the path whose top is the lowest found by ωB97M-V, though it may start from a minimum beside that path, and every method's highest free energy is on that same path, which needn't be the lowest by the other methods. These calculations missed their check against measurements. ωB97M-V's barriers are 13 kJ/mol (17%) off on average for molecules in water, and order 49 of 53 clearly different pairs rightly, but its differences are about as far off as the measured ones are large. Against films' etch rates it's 27 kJ/mol (30%) off for Si, Ge and their compounds, and 44 (54%) too low for metals' oxides. It orders only 24 of 35 clear pairs of films rightly, and wrongly makes nitride faster than silica in dilute HF, and Ge slower than Si in H₂O₂.", {"for": ["OH⁻"], "about": "Water's own path also runs in such a bath, so a barrier above water's doesn't mean that this etchant slows the step."}, {"for": ["peracetic acid, as an oxidant"], "about": "In our oxidations by peroxides, ωB97M-V is on average 14 kJ/mol (about 12% of the barrier) above CCSD(T) at 100 highest saddles whose O–O is over 1.7 Å, by up to 49, but on average level with it at 292 shorter ones. So a barrier with a long O–O is probably too high, and its choice between two mechanisms with unlike O–O lengths is unreliable."}, {"for": ["peracetic acid, as an oxidant"], "about": "The products' complex is the lowest oxidised form that was found, which may lie further steps beyond the last saddle."}], "members": [{"member": "water", "note": "Associative.", "ωB97M-V": 79.6, "PBE0-D3(BJ)": 68.0, "r²SCAN-D4": 59.2, "LC-ωPBE-D3(BJ)": 77.7, "ωB97M-V in C-PCM": 84.2}, {"member": "OH⁻", "note": "Associative.", "ωB97M-V": 62.9, "PBE0-D3(BJ)": 50.4, "r²SCAN-D4": 42.2, "LC-ωPBE-D3(BJ)": 56.5, "ωB97M-V in C-PCM": 57.9}, {"member": "HF", "note": "Associative.", "ωB97M-V": 64.5, "PBE0-D3(BJ)": 58.6, "r²SCAN-D4": 46.0, "LC-ωPBE-D3(BJ)": 67.2, "ωB97M-V in C-PCM": 71.7}, {"member": "F⁻", "note": "Associative.", "ωB97M-V": 97.6, "PBE0-D3(BJ)": 91.0, "r²SCAN-D4": 76.1, "LC-ωPBE-D3(BJ)": 104.7, "ωB97M-V in C-PCM": 98.3}, {"member": "HF₂⁻", "note": "Associative.", "ωB97M-V": 68.6, "PBE0-D3(BJ)": 69.1, "r²SCAN-D4": 49.5, "LC-ωPBE-D3(BJ)": 85.1, "ωB97M-V in C-PCM": 61.1}, {"member": "peracetic acid, as an oxidant", "note": "Oxidation in several steps.", "ωB97M-V": 92.2, "PBE0-D3(BJ)": 76.7, "r²SCAN-D4": 45.3, "LC-ωPBE-D3(BJ)": 106.5, "ωB97M-V in C-PCM": 97.0}], "agreement": {"margin": 4.0, "all methods": {"on_each_member's_sign": {"agree": 6, "disagree": 0}, "on_each_pair's_order": {"agree": 6, "disagree": 4, "too_close_to_tell": 5}}, "PBE0-D3(BJ) against ωB97M-V": {"on_each_member's_sign": {"agree": 6, "disagree": 0}, "on_each_pair's_order": {"agree": 13, "disagree": 0, "too_close_to_tell": 2}, "mean_difference": -8.6, "mean_absolute_difference_as_percent_of_the_mean_size": 11.3, "mean_absolute_difference_in_changes_between_members_as_percent_of_their_mean_size": 39.2}, "r²SCAN-D4 against ωB97M-V": {"on_each_member's_sign": {"agree": 6, "disagree": 0}, "on_each_pair's_order": {"agree": 9, "disagree": 2, "too_close_to_tell": 4}, "mean_difference": -24.5, "mean_absolute_difference_as_percent_of_the_mean_size": 31.6, "mean_absolute_difference_in_changes_between_members_as_percent_of_their_mean_size": 55.9}, "LC-ωPBE-D3(BJ) against ωB97M-V": {"on_each_member's_sign": {"agree": 6, "disagree": 0}, "on_each_pair's_order": {"agree": 12, "disagree": 1, "too_close_to_tell": 2}, "mean_difference": 5.38, "mean_absolute_difference_as_percent_of_the_mean_size": 10.5, "mean_absolute_difference_in_changes_between_members_as_percent_of_their_mean_size": 62.6}, "ωB97M-V in C-PCM against ωB97M-V": {"on_each_member's_sign": {"agree": 6, "disagree": 0}, "on_each_pair's_order": {"agree": 11, "disagree": 1, "too_close_to_tell": 3}, "mean_difference": 0.8, "mean_absolute_difference_as_percent_of_the_mean_size": 6.4, "mean_absolute_difference_in_changes_between_members_as_percent_of_their_mean_size": 39.9}}}, {"quantity": "the path's highest free energy above the separate reactants at 25 °C, in kJ/mol", "methods_and_checks": ["Each cluster is a free molecule, whose name gives the bond that breaks after a dash, or as atoms 1 and 2 of its SMILES, and one step's rate isn't a film's etch rate. The functionals' values are def2-TZVPD single points by PySCF 2.15.1, in SMD water unless another continuum is named, on B3LYP-D4's structures, which a learned potential proposed, and with B3LYP-D4's vibrations. Any CCSD(T) is Psi4 1.11's DLPNO, with MP2's correction to the basis limit and ωB97M-V's solvation. The separate reactants are the cluster alone, and the etchant with its waters, each at 1 mol/L but for water, which is pure. Every method's barrier is along the path whose top is the lowest found by ωB97M-V, though it may start from a minimum beside that path, and every method's highest free energy is on that same path, which needn't be the lowest by the other methods. These calculations missed their check against measurements. ωB97M-V's barriers are 13 kJ/mol (17%) off on average for molecules in water, and order 49 of 53 clearly different pairs rightly, but its differences are about as far off as the measured ones are large. Against films' etch rates it's 27 kJ/mol (30%) off for Si, Ge and their compounds, and 44 (54%) too low for metals' oxides. It orders only 24 of 35 clear pairs of films rightly, and wrongly makes nitride faster than silica in dilute HF, and Ge slower than Si in H₂O₂.", {"for": ["OH⁻"], "about": "Water's own path also runs in such a bath, so a barrier above water's doesn't mean that this etchant slows the step."}, {"for": ["peracetic acid, as an oxidant"], "about": "In our oxidations by peroxides, ωB97M-V is on average 14 kJ/mol (about 12% of the barrier) above CCSD(T) at 100 highest saddles whose O–O is over 1.7 Å, by up to 49, but on average level with it at 292 shorter ones. So a barrier with a long O–O is probably too high, and its choice between two mechanisms with unlike O–O lengths is unreliable."}, {"for": ["peracetic acid, as an oxidant"], "about": "The products' complex is the lowest oxidised form that was found, which may lie further steps beyond the last saddle."}], "members": [{"member": "water", "ωB97M-V": 79.6, "PBE0-D3(BJ)": 68.0, "r²SCAN-D4": 59.2, "LC-ωPBE-D3(BJ)": 77.7, "ωB97M-V in C-PCM": 84.2}, {"member": "OH⁻", "ωB97M-V": 36.5, "PBE0-D3(BJ)": 35.0, "r²SCAN-D4": 28.8, "LC-ωPBE-D3(BJ)": 40.8, "ωB97M-V in C-PCM": 32.1}, {"member": "HF", "ωB97M-V": 64.5, "PBE0-D3(BJ)": 58.6, "r²SCAN-D4": 46.0, "LC-ωPBE-D3(BJ)": 67.2, "ωB97M-V in C-PCM": 71.7}, {"member": "F⁻", "ωB97M-V": 97.6, "PBE0-D3(BJ)": 91.0, "r²SCAN-D4": 76.1, "LC-ωPBE-D3(BJ)": 104.7, "ωB97M-V in C-PCM": 93.9}, {"member": "HF₂⁻", "ωB97M-V": 68.6, "PBE0-D3(BJ)": 69.1, "r²SCAN-D4": 49.5, "LC-ωPBE-D3(BJ)": 85.1, "ωB97M-V in C-PCM": 61.1}, {"member": "peracetic acid, as an oxidant", "ωB97M-V": 92.2, "PBE0-D3(BJ)": 76.7, "r²SCAN-D4": 45.3, "LC-ωPBE-D3(BJ)": 106.5, "ωB97M-V in C-PCM": 97.0}], "agreement": {"margin": 4.0, "all methods": {"on_each_member's_sign": {"agree": 6, "disagree": 0}, "on_each_pair's_order": {"agree": 9, "disagree": 4, "too_close_to_tell": 2}}, "PBE0-D3(BJ) against ωB97M-V": {"on_each_member's_sign": {"agree": 6, "disagree": 0}, "on_each_pair's_order": {"agree": 14, "disagree": 0, "too_close_to_tell": 1}, "mean_difference": -6.77, "mean_absolute_difference_as_percent_of_the_mean_size": 9.5, "mean_absolute_difference_in_changes_between_members_as_percent_of_their_mean_size": 27.8}, "r²SCAN-D4 against ωB97M-V": {"on_each_member's_sign": {"agree": 6, "disagree": 0}, "on_each_pair's_order": {"agree": 11, "disagree": 2, "too_close_to_tell": 2}, "mean_difference": -22.3, "mean_absolute_difference_as_percent_of_the_mean_size": 30.5, "mean_absolute_difference_in_changes_between_members_as_percent_of_their_mean_size": 51.6}, "LC-ωPBE-D3(BJ) against ωB97M-V": {"on_each_member's_sign": {"agree": 6, "disagree": 0}, "on_each_pair's_order": {"agree": 13, "disagree": 1, "too_close_to_tell": 1}, "mean_difference": 7.17, "mean_absolute_difference_as_percent_of_the_mean_size": 10.7, "mean_absolute_difference_in_changes_between_members_as_percent_of_their_mean_size": 32.4}, "ωB97M-V in C-PCM against ωB97M-V": {"on_each_member's_sign": {"agree": 6, "disagree": 0}, "on_each_pair's_order": {"agree": 13, "disagree": 1, "too_close_to_tell": 1}, "mean_difference": 0.167, "mean_absolute_difference_as_percent_of_the_mean_size": 7.3, "mean_absolute_difference_in_changes_between_members_as_percent_of_their_mean_size": 27.4}}}, {"quantity": "the free energy of the whole reaction with the neutral reagent, between separate molecules with no explicit water at 25 °C, in kJ/mol", "methods_and_checks": ["Each cluster is a free molecule, whose name gives the bond that breaks after a dash, or as atoms 1 and 2 of its SMILES, and one step's rate isn't a film's etch rate. The functionals' values are def2-TZVPD single points by PySCF 2.15.1, in SMD water unless another continuum is named, on B3LYP-D4's structures, which a learned potential proposed, and with B3LYP-D4's vibrations. Any CCSD(T) is Psi4 1.11's DLPNO, with MP2's correction to the basis limit and ωB97M-V's solvation. The separate reactants are the cluster alone, and the etchant with its waters, each at 1 mol/L but for water, which is pure.", "Against eight measured equilibria, ωB97M-V's net reactions are 28 kJ/mol (109%) too favourable for the four in which HF replaces a borate's OH, and 6 (47%) off on average for the rest.", {"for": ["HF"], "about": "Against the NBS tables (Wagman et al., J. Phys. Chem. Ref. Data 11, Suppl. 2, 1982), ωB97M-V in SMD hydrates a lone HF 14 kJ/mol (43%) too weakly, and a water 4 kJ/mol (16%) too strongly, which by itself makes the side with HF too high."}], "members": [{"member": "water", "ωB97M-V": -77.1, "PBE0-D3(BJ)": -69.0, "r²SCAN-D4": -81.7, "LC-ωPBE-D3(BJ)": -72.7, "CCSD(T)": -74.9, "ωB97M-V in C-PCM": -84.8}, {"member": "HF", "ωB97M-V": -106.2, "PBE0-D3(BJ)": -96.0, "r²SCAN-D4": -112.0, "LC-ωPBE-D3(BJ)": -99.8, "CCSD(T)": -103.9, "ωB97M-V in C-PCM": -108.9}, {"member": "peracetic acid, as an oxidant", "ωB97M-V": -438.0, "PBE0-D3(BJ)": -428.2, "r²SCAN-D4": -424.7, "LC-ωPBE-D3(BJ)": -439.1, "CCSD(T)": -445.8, "ωB97M-V in C-PCM": -433.8}], "agreement": {"margin": 4.0, "all methods": {"on_each_member's_sign": {"agree": 3, "disagree": 0}, "on_each_pair's_order": {"agree": 3, "disagree": 0}}, "PBE0-D3(BJ) against ωB97M-V": {"on_each_member's_sign": {"agree": 3, "disagree": 0}, "on_each_pair's_order": {"agree": 3, "disagree": 0}, "mean_difference": 9.37, "mean_absolute_difference_as_percent_of_the_mean_size": 4.5, "mean_absolute_difference_in_changes_between_members_as_percent_of_their_mean_size": 0.6}, "r²SCAN-D4 against ωB97M-V": {"on_each_member's_sign": {"agree": 3, "disagree": 0}, "on_each_pair's_order": {"agree": 3, "disagree": 0}, "mean_difference": 0.967, "mean_absolute_difference_as_percent_of_the_mean_size": 3.8, "mean_absolute_difference_in_changes_between_members_as_percent_of_their_mean_size": 5.3}, "LC-ωPBE-D3(BJ) against ωB97M-V": {"on_each_member's_sign": {"agree": 3, "disagree": 0}, "on_each_pair's_order": {"agree": 3, "disagree": 0}, "mean_difference": 3.23, "mean_absolute_difference_as_percent_of_the_mean_size": 1.9, "mean_absolute_difference_in_changes_between_members_as_percent_of_their_mean_size": 2.1}, "CCSD(T) against ωB97M-V": {"on_each_member's_sign": {"agree": 3, "disagree": 0}, "on_each_pair's_order": {"agree": 3, "disagree": 0}, "mean_difference": -1.1, "mean_absolute_difference_as_percent_of_the_mean_size": 2.0, "mean_absolute_difference_in_changes_between_members_as_percent_of_their_mean_size": 2.8}, "ωB97M-V in C-PCM against ωB97M-V": {"on_each_member's_sign": {"agree": 3, "disagree": 0}, "on_each_pair's_order": {"agree": 3, "disagree": 0}, "mean_difference": -2.07, "mean_absolute_difference_as_percent_of_the_mean_size": 2.3, "mean_absolute_difference_in_changes_between_members_as_percent_of_their_mean_size": 3.3}}}]}